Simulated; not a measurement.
{"formula": "UO2", "space_group": "Fm-3m", "property": "an insulator's band gap by Slater's half-occupation idea, a semilocal stand-in for GW", "method": {"name": "the DFT-1/2 method, starting from the crystal as relaxed in r²SCAN+U (U = 1 eV on uranium)", "program": "VASP 6.6.1; Quantum ESPRESSO 7.5 for the free atoms' tabulated potentials", "in_general": "Ferreira, Marques and Teles's method (2008) adds to PBEsol the change in an atom's potential on losing half an electron, cut off to give the widest gap. It is self-consistent, without spin–orbit coupling. Against Tran and Blaha's measured gaps (2017), ours average 0.3 eV too wide for 32 semiconductors (at worst 1.0), and too narrow for five wide-gap oxides (0.5), seven wide-gap halides (1.0), and copper(I) oxide and halides (0.9). Quantum ESPRESSO's atomic code gives that change in the potential, and VASP the levels. Our own scripts trim the change, add it to the PAW data, choose the shells and radii, and find the band edges.", "caveats": ["The method is poor for magnets. In our tests the gaps of Fe₂O₃, MnO and NiO lay 0.6, 1.6 and 3.3 eV under the measured ones, Cr₂O₃'s wasn't widened, and CoO's and EuO's stayed closed. Both spins have the same correction here, but Doumont, Tran and Blaha (2019) did little better on the first five with one that depends on the spin. It can also err the other way: ferromagnetic GdN got a least direct gap of 1.9 eV, for a measured optical gap of 0.9 (Trodahl et al., 2007)."]}, "notes": ["The method is poor for magnets. In our tests the gaps of Fe₂O₃, MnO and NiO lay 0.6, 1.6 and 3.3 eV under the measured ones, Cr₂O₃'s wasn't widened, and CoO's and EuO's stayed closed. Both spins have the same correction here, but Doumont, Tran and Blaha (2019) did little better on the first five with one that depends on the spin. It can also err the other way: ferromagnetic GdN got a least direct gap of 1.9 eV, for a measured optical gap of 0.9 (Trodahl et al., 2007)."], "structure": {"cell": {"a": 5.486}, "sites": [["U", "4a", 0, 0, 0], ["O", "8c", 0.25, 0.25, 0.25]], "relaxed_in": "r²SCAN+U (U = 1 eV on uranium)", "starting_structure": "a measured one from the Crystallography Open Database"}, "values": {"band_gap_in_PBEsol-1/2_in_eV": null, "excess_of_the_least_direct_gap_over_the_band_gap_in_PBEsol-1/2_in_eV": null}, "notes_on_the_results": {"notes": ["Band gap in PBEsol-1/2, by VASP, on the structure and in the magnetic order that r²SCAN+U gave: not settled, since it ended without a gap, and its open shell may be in other orbitals than the ground state's: it began from free atoms.", "Moments within atomic spheres in PBEsol-1/2: U 1.47 μB (r²SCAN+U has 1.70)."]}, "run_times": {"this_calculation": ["VASP, PBEsol-1/2 ground state and band-edge search, with the coarser runs that choose the correction (6 atoms, 108 k-points, spin-polarised): 8.6 min on 16 vCPUs (Intel Xeon)."]}}